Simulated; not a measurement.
{"formula": "Nb2CuSn", "space_group": "P4/mmm", "property": "electric field gradients and quadrupole couplings", "method": {"name": "r²SCAN", "program": "dft", "known_error": "In our tests on 74 crystals, 83 quadrupole couplings of various elements lay typically 10% from the measured ones, and within 25% four times in five, though small ones can be far off."}, "notes": ["The gradients are for atoms at rest. Vzz is the tensor's principal value of largest size. A coupling is the size of eQVzz/h, for the isotope's tabulated quadrupole moment Q (Stone, IAEA, INDC(NDS)-0833, 2021).", "Spin–orbit coupling is left out, which can move the gradients at and beside Sn. In our tests it moved some heavy elements' by next to nothing, and Bi's in Bi₂Se₃ by over half."], "caution": "Some of these results are doubtful; see the notes after them.", "values": {"sites": {"Nb": {"Vzz_1e21_V_per_m2": -5.94, "asymmetry": 0.74, "isotope": "93Nb", "quadrupole_coupling_size_MHz": 45.9, "highest_NQR_line_MHz": 7.3}, "Cu": {"Vzz_1e21_V_per_m2": -4.96, "asymmetry": 0.0, "Vzz_axis": "along c", "isotope": "63Cu", "quadrupole_coupling_size_MHz": 26.4, "highest_NQR_line_MHz": 13.2}, "Sn": {"Vzz_1e21_V_per_m2": -13.0, "asymmetry": 0.0}}}, "structure": {"cell": {"a": 3.954, "c": 4.387}, "sites": [["Nb", "2e", 0, 0.5, 0.5], ["Cu", "1a", 0, 0, 0], ["Sn", "1c", 0.5, 0.5, 0]], "relaxed_in": "r²SCAN", "starting_structure": "a calculated one from the Alexandria database"}, "ground_state": {"method": "r²SCAN", "program": "dft", "energy_above_hull_meV_per_atom": 67, "magnetic_order": "none"}, "notes_on_the_results": {"notes": ["By Löwdin's projections, Cu's d orbitals hold 9.67 electrons, and dxy + dx²−y² − (dxz + dyz)/2 − dz² is +0.02, with z along the axis of Vzz. These counts move charge from anions to cations, so they compare only between sites with like neighbours, and to about 0.03 electron. A positive imbalance makes Vzz more positive, but uneven p orbitals, which aren't counted, often outweigh it.", "At Nb and Sn, a coarser mesh of k-points may change the gradient by up to a quarter, or by 0.04 × 10²¹ V/m² where it is small."]}, "run_times": {"this_property": ["r²SCAN single point with electric field gradients (4 atoms, 14,112 k-points): 15 s on 16 vCPUs (AMD EPYC).", "r²SCAN single point with electric field gradients (4 atoms, 5,780 k-points): 23 s on 4 vCPUs (AMD EPYC).", "r²SCAN single point (4 atoms, 3,042 k-points): 18 s on 4 vCPUs (AMD EPYC).", "Together these used 6.7 vCPU-minutes."]}}